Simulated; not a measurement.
{"formula": "CaPt2Al3", "space_group": "C2/m", "property": "optical response and colour of a metal", "method": {"name": "r²SCAN", "program": "dft", "known_error": "In our tests on 21 metals, its reflectance near 633 nm missed the measured one by 4 percentage points in the median, but by 19 to 28 in copper, TiN and AuAl₂, and in an earlier test by 38 in VN."}, "notes": ["The spectrum is that of independent particles, without local fields or spin–orbit coupling. The free electrons' damping isn't calculated, but taken as 0.1 eV. The transitions between bands are smeared by 0.1 eV, and their lifetimes, which would smooth peaks and dips, are left out.", "A reflectance is a flat surface's at normal incidence, and the colour is that of its mirror reflection in daylight. They and ε are means over polarisations. The film is free-standing and has that mean ε, and the sunlight is AM1.5G. The sphere is far smaller than the wavelength, and a value for a range is a mean over photon energy.", "The lowest plasmon is taken as the first energy at which ε₁ rises through zero with an ε₂ under 2, or under 5 if that zero is sharp. The strongest peak of energy loss can lie far higher. Over 8 eV ε₁ often grazes zero, so the plasmon can be many eV wide, and another zero could have counted. Its energy hasn't been tested against measurement."], "values": {"unscreened_plasma_energy_of_free_electrons_eV": 3.99, "least_unscreened_plasma_energy_over_polarisations_eV": 3.04, "polarisation_of_plasmon_and_onset": "in the direction in which the crystal conducts best", "lowest_plasmon_eV": 14.9, "interband_onset_eV": null, "reflectance_percent": {"450 nm": 46, "550 nm": 65, "633 nm": 70, "650 nm": 70}, "permittivity_at_633_nm": {"ε1": -12, "ε2": 14}, "interband_ε2": {"0.5 eV": 87, "0.75 eV": 69, "1 eV": 48, "1.25 eV": 36, "1.5 eV": 22, "2 eV": 12, "3 eV": 6.0, "5 eV": 6.6}, "plasmonic_quality_−ε1/ε2_at_633_nm": 0.92, "colour_CIELAB": {"L*": 84, "a*": -2, "b*": 17, "C*": 17}, "sunlight_absorbed_by_an_opaque_piece_percent": 33, "daylight_through_a_10_nm_film_percent": 37, "width_of_hyperbolic_range_eV": 0.0, "absorption_of_a_small_sphere_in_water_um2_per_um3": {"400 to 700 nm": 29, "700 to 1350 nm": 4.0}, "mean_interband_ε2_from_800_to_2500_nm": 51}, "structure": {"cell": {"a": 14.474, "b": 4.199, "c": 8.242, "beta": 113.58}, "sites": [["Ca", "4i", 0.1451, 0, 0.0809], ["Pt", "4i", 0.1703, 0, 0.6364], ["Pt", "4i", 0.484, 0, 0.8281], ["Al", "4i", 0.0189, 0, 0.3447], ["Al", "4i", 0.3229, 0, 0.5546], ["Al", "4i", 0.3801, 0, 0.268]], "relaxed_in": "r²SCAN", "starting_structure": "a calculated one from the Alexandria database"}, "ground_state": {"method": "r²SCAN", "program": "dft", "energy_above_hull_meV_per_atom": 65, "magnetic_order": "none"}, "notes_on_the_results": {"notes": ["The free electrons' plasma energy is 3.99 eV (5.1 along b, 3.6 nearly perpendicular to the ab plane and 3.0 at 4° from a). The plasmon is given for light polarised in the direction in which the crystal conducts best. That polarisation's ε₁ first rises through zero at 2.87 eV, but with an ε₂ of 5.7 that is too damped to count as a plasmon. The lowest zero that is sharp, or has little loss, is the plasmon at 14.90 eV.", "Up to 8 eV, the mean ε₂ of the transitions between bands has a local peak of 7.6 at 4.2 eV. For light polarised in the direction in which the crystal conducts best, the ε₂ of the transitions between bands is already over 1 at 0.3 eV, the lowest energy that is looked at, so no onset is given. A clear window, in which it stays under 1 just above the plasmon, is looked for only where the plasmon lies under 5 eV.", "At 633 nm, depending on the polarisation, the reflectance runs from 64 to 74%, a contrast of 10 points.", "The absorption of a small sphere of it in water has no strong, clear peak between 0.5 and 5 eV, but rises to 70 μm² per μm³ by 5 eV. The sphere's plasmon needs ε₁ near −3.5 and a small ε₂.", "From 2.79 eV to 4.95 eV, ε₁ is negative for one polarisation and positive for another, and that is the widest of several such stretches. But to count as hyperbolic it has to be larger in size than ε₂ in both, and no such range is 0.05 eV wide. Within that stretch it comes nearest at 3.00 eV, where ε is −3.9 + 4.8i at 18° from a and 1.3 + 6.6i at 42° from c.", "The remaining notes are on the crystal's structure and ground state.", "Another structure of this formula, one built by analogy with a form of CaPd₂Al₃, in space group P6/mmm, lies 41 meV per atom below the crystal."]}, "run_times": {"this_property": ["r²SCAN single point with independent-particle optics (12 atoms, 288 k-points, 154 bands, k·p interpolation between the k-points): 1.9 min on 16 vCPUs (Intel Xeon)."]}}